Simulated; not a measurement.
{"formula": "AgIn3P2Te2", "space_group": "P-4m2", "property": "point defect", "of": {"defect": "F on Te's site"}, "method": {"name": "HSE06 supercell at one k-point, with the atoms held where r²SCAN+rVV10 left them after a search in PBEsol, and corrected for its size", "program": "VASP 6.6.1, with our DFT code for the band gap and the permittivities, and pydefect 0.10.1 for the correction", "known_error": "Twenty donors' levels were 0.13 eV from measured ones on average, but the eight deeper than 0.1 eV were 0.3 off and the worst 1.2."}, "notes": ["Only the nearest neighbours are listed, so longer bonds may be left out.", "A shallow level's depth isn't the hybrid's own, since the model takes its mass and permittivity from the study in r²SCAN.", "The remaining notes are on the crystal's structure and ground state.", "The ground state's two gaps alone don't show whether spin–orbit coupling has inverted the bands.", "r²SCAN+rVV10 puts Cu's and Ag's filled d levels too high, so such a compound's gap is typically 0.6 to 1.1 eV too narrow, and can close.", "With spin–orbit coupling a gap in r²SCAN+rVV10 is usually too narrow, unless the bands are inverted, so it needn't be nearer the real one than the gap without."], "caution": "Some of these results are doubtful; see the notes after them.", "structure": {"cell": {"a": 4.301, "c": 12.629}, "sites": [["Ag", "1a", 0, 0, 0], ["In", "1d", 0, 0, 0.5], ["In", "2f", 0.5, 0.5, 0.2755], ["P", "2g", 0, 0.5, 0.3877], ["Te", "2g", 0, 0.5, 0.8642]], "relaxed_in": "r²SCAN+rVV10", "starting_structure": "a calculated one, made by putting other elements into a structure from the Materials Project or the Crystallography Open Database and relaxing it with the learned potential PET-OMat"}, "values": {"host_band_gap_eV": 0.72, "stable_charges": [1, 0], "transition_levels": [{"charges": "+1/0", "above_valence_band_eV": 0.72, "below_conduction_band_eV": 0.0, "kind": "shallow donor"}]}, "ground_state": {"method": "r²SCAN+rVV10", "program": "our DFT code", "energy_above_hull_meV_per_atom": 25, "magnetic_order": "none"}, "notes_on_the_results": {"notes": ["Charges from +1 to −3 were calculated, in a supercell of 48 atoms whose images lie 9.6 Å apart. There, at one mean-value k-point, away from Γ, VASP relaxed 16 defect structures with PBEsol, and then, with r²SCAN+rVV10, the best at each charge that the defect held. A relaxation stops, often at its first step in the second functional, once it is predicted to gain under 4 meV more in the first or 8 meV in the second, and that gain is counted. One that runs out of steps may have up to 50 meV left. The size correction (after Kumagai and Oba) uses a static permittivity of 11.1 to 11.6 by axis, from our DFT code's perturbation theory with r²SCAN. That functional gives this crystal a direct gap of only 0.35 eV, so the permittivity is a rough one, from a coarse k-mesh that avoids the points of high symmetry.", "VASP then ran HSE06 on three of the defect's structures and on the perfect cell, with the atoms held. Those are the states that were stable in r²SCAN or might become so, and the hybrid hasn't tested any other charge. The valence-band top is the perfect cell's highest level, moved by r²SCAN's step from its k-point to the true top, and the gap of 0.7 eV is HSE06's by our DFT code. These values leave out spin–orbit coupling, which narrows the ground state's gap by 0.12 eV.", "As the Fermi level rises through the gap, the defect's charge goes from +1 to 0. (+1/0) is shallow: no deeper state of its electron was found, and a hydrogen-like model with a calculated band mass of 0.085 free-electron masses binds it by under 0.01 eV. No negative state was found to be stable in the gap (though the crossing (+1/−1) lies only 0.18 eV inside the conduction band).", "Counting from the valence-band top, the study from r²SCAN+rVV10's energies, in the same gap, has (+1/−1) at 0.67 eV.", "At a charge of +1, it has 2 In at 2.17 Å, where Te had 2 Ag at 2.75 Å and 2 In at 2.78 Å (of which 2 Ag are now 4.31 to 4.34 Å away), and lies 1.3 Å off the site."]}, "run_times": {"this_property": ["Our DFT code, r²SCAN single point, 2 runs (8 atoms): 6 s (36 k-points) and 9 s (144 k-points) on 4 vCPUs (AMD EPYC 9R45).", "Our DFT code, r²SCAN single point with band energies, 4 runs (8 atoms): from 10 s (100 k-points, bands at 3 k-points) to 29 s (100 k-points, bands at 78 k-points) on 4 vCPUs (Intel Xeon), summing to 65 s.", "Our DFT code, HSE06 single point with band energies (8 atoms, 147 k-points, bands at 4 k-points): 2.3 min on 16 vCPUs (AMD EPYC).", "Our DFT code, HSE06 single point (8 atoms, 147 k-points): 84 s on 16 vCPUs (Intel Xeon).", "Our DFT code, r²SCAN DFPT permittivity and Born charges with their ground state (8 atoms, 36 k-points): 3.2 min on 4 vCPUs (Intel Xeon 6975P-C).", "Our DFT code, r²SCAN DFPT Γ-point phonons with their ground state (8 atoms, 36 k-points): 26 min on 4 vCPUs (Intel Xeon Platinum 8375C).", "pydefect, finite-size charge corrections, 22 runs: 1 to 2 s each on 4 vCPUs, summing to 42 s.", "Its runs, timed or not, include those on the perfect crystal, and the semilocal search for the defect's structures."]}}